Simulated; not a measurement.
{"formula": "SnB4O7", "space_group": "Pmn2_1", "property": "lattice thermal conductivity", "of": {"temperature_K": 300}, "method": {"name": "the phonons' Boltzmann equation with three-phonon, four-phonon and isotope scattering, and wave-like tunnelling between branches, on forces from r²SCAN", "program": "The DFT code, phono3py 4.13 and FourPhonon 1.3, with our own scripts for the force constants", "known_error": "In our test of r²SCAN near 300 K on 44 crystals that are bonded in three dimensions, it lay typically 13% above single crystals' measured values and 50% above polycrystals', and one in ten was off by a factor of 2."}, "notes": ["The conductivity is a mean over directions, for the perfect lattice as it is at 0 K, whether or not that survives to this temperature.", "The force constants were fitted to the forces in 70 randomly displaced supercells, with Born charges found by perturbation theory with r²SCAN.", "The strongest bonds set the cubic forces' share, which says little of a loosely held atom.", "The carriers' medians are weighted by the heat that each mode carries, and that of the free path needn't be the product of the other two. These medians follow whichever modes still carry the heat, so more scattering can raise them.", "Branches are counted from the lowest at each wavevector.", "The phonons' mesh has 243 wavevectors, and a listed mode's share of the heat is that of all its equivalent wavevectors together. The modes nearest Γ also stand for the longer waves that the mesh misses, so their shares, and those of the lowest frequencies, depend on the mesh.", "Tunnelling between branches is in the conductivity, and is left out of the shares of the heat and of the medians.", "The grains' walls are taken to scatter every phonon. The values by axis within one grain have the bulk crystal's tunnelling.", "Wavevectors q are in the reciprocal axes of the conventional cell.", "The values leave out spin–orbit coupling.", "The remaining notes are on the crystal's structure and ground state.", "The measured crystal that matches it was made under high pressure, and may be only metastable at normal pressure.", "The gap in r²SCAN is typically 20 to 30% too narrow, by our tests."], "values": {"conductivity_W_per_m_K": 6.8, "conductivity_by_axis_W_per_m_K": {"a": 4.2, "b": 8.3, "c": 7.8}, "isotopically_pure_conductivity_W_per_m_K": 7.0, "conductivity_in_100_nm_grains_W_per_m_K": 5.3, "conductivity_by_axis_within_one_100_nm_grain_W_per_m_K": {"a": 3.3, "b": 6.6, "c": 6.0}, "frequency_below_which_heat_is_carried_in_100_nm_grains_cm-1": {"50%": 261, "90%": 550}, "percent_of_heat_by_the_lowest_three_branches_in_100_nm_grains": 18, "lattice_thermal_diffusivity_mm2_per_s": 2.7, "isochoric_heat_capacity_MJ_per_m3_K": 2.53, "heat_carriers": {"median_free_path_nm": 7.1, "median_speed_km_per_s": 2.9, "median_lifetime_ps": 2.6, "percent_of_heat_capacity_that_carries_half_the_heat": 5.3}, "frequency_below_which_heat_is_carried_cm-1": {"50%": 200, "90%": 498}, "percent_of_heat_by_frequency_cm-1": {"0 to 100": 40, "100 to 200": 10, "200 to 300": 18, "300 to 400": 15, "400 to 500": 7, "500 to 600": 5, "600 to 700": 2, "over 700": 3}, "percent_of_heat_by_branch": {"1": 6, "2": 18, "3": 4, "4": 6, "5": 9, "6": 0, "7 to 72": 57}, "modes_that_carry_the_most_heat": [{"branch": 2, "at": "q = (0, 0, 1/9)", "equivalent_wavevectors": 2, "frequency_cm-1": 46, "speed_km_per_s": 4.8, "lifetime_ps": 56, "percent_of_heat": 5.9}, {"branch": 5, "at": "q = (1/3, 0, 0)", "equivalent_wavevectors": 2, "frequency_cm-1": 82, "speed_km_per_s": 5.9, "lifetime_ps": 21, "percent_of_heat": 4.5}, {"branch": 2, "at": "q = (0, 1/9, 1/9)", "equivalent_wavevectors": 4, "frequency_cm-1": 60, "speed_km_per_s": 4.0, "lifetime_ps": 29, "percent_of_heat": 3.8}, {"branch": 2, "at": "q = (0, 1/9, 0)", "equivalent_wavevectors": 2, "frequency_cm-1": 43, "speed_km_per_s": 4.8, "lifetime_ps": 36, "percent_of_heat": 3.5}, {"branch": 1, "at": "q = (0, 1/9, 0)", "equivalent_wavevectors": 2, "frequency_cm-1": 40, "speed_km_per_s": 4.3, "lifetime_ps": 40, "percent_of_heat": 3.1}, {"branch": 4, "at": "q = (0, 0, 1/9)", "equivalent_wavevectors": 2, "frequency_cm-1": 74, "speed_km_per_s": 6.6, "lifetime_ps": 15, "percent_of_heat": 2.9}, {"branch": 5, "at": "q = (1/3, 0, 1/9)", "equivalent_wavevectors": 4, "frequency_cm-1": 100, "speed_km_per_s": 4.9, "lifetime_ps": 8.3, "percent_of_heat": 1.8}, {"branch": 4, "at": "q = (0, 1/9, 0)", "equivalent_wavevectors": 2, "frequency_cm-1": 69, "speed_km_per_s": 4.9, "lifetime_ps": 11, "percent_of_heat": 1.1}], "heat_capacity_weighted_anharmonic_linewidth_percent_of_frequency": 1.1, "cubic_forces_at_classical_thermal_displacements_percent_of_harmonic": 10, "four_phonon_percent_of_heat_carrying_phonons_scattering": 7, "tunnelling_percent_of_conductivity": 7}, "structure": {"cell": {"a": 10.872, "b": 4.451, "c": 4.237}, "sites": [["Sn", "2a", 0, 0.1705, 0], ["B", "4b", 0.1227, 0.6721, 0.445], ["B", "4b", 0.2489, 0.8238, 0.9143], ["O", "2a", 0, 0.768, 0.3361], ["O", "4b", 0.1382, 0.7273, 0.7744], ["O", "4b", 0.143, 0.3591, 0.3645], ["O", "4b", 0.2189, 0.8713, 0.2684]], "relaxed_in": "r²SCAN", "starting_structure": "a measured one from the Crystallography Open Database"}, "ground_state": {"method": "r²SCAN", "program": "dft", "energy_above_hull_meV_per_atom": 0, "magnetic_order": "none"}, "notes_on_the_results": {"notes": ["The conductivity would be 9% higher without four-phonon scattering, and 2% lower in the relaxation-time approximation.", "Our own correction for the longest sound waves, which phono3py's mesh samples poorly, gives 11% of the conductivity.", "Tunnelling isn't calculated again for the mean values without four-phonon scattering, with one isotope of each element and in grains, but is held at 0.48 W/(m K).", "By the fitted force constants, the lowest optical mode at Γ is 56 cm⁻¹, moving the atoms mostly along b, with 96% of its kinetic energy on Sn; and the lowest mode of the waves that double the cell, at q = (1/2, 0, 0), is 51 cm⁻¹, moving the atoms mostly along b, with 94% of its kinetic energy on Sn.", "A separate calculation of its harmonic spectrum, by frozen waves, found no imaginary mode at its own wavevectors."]}, "run_times": {"this_property": ["Drawing of randomly displaced supercells: 2 s on 4 vCPUs (AMD EPYC).", "r²SCAN single point, 64 runs: from 7 s (96 atoms, 4 k-points) to 22 s (120 atoms, 2×2×2 k-mesh) on 16 vCPUs, summing to 12 min.", "r²SCAN single point, 10 runs: from 12 s (72 atoms, 4 k-points) to 16 s (96 atoms, 2 k-points) on 4 vCPUs (AMD EPYC), summing to 2.4 min.", "r²SCAN DFPT permittivity and Born charges with their ground state (24 atoms, 60 k-points, further k-points of its own for the field's response): 15 s on 16 vCPUs (AMD EPYC).", "phono3py and FourPhonon, phonon Boltzmann transport with three-phonon scattering and randomly sampled four-phonon processes, after a fit of force constants to given forces (24 atoms, 243 three-phonon q-points): 11 min on 16 vCPUs (AMD EPYC).", "Together these used 6.4 vCPU-hours."]}}